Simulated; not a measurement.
{"formula": "BaAu2S2", "space_group": "I4_1/amd", "property": "surface energy and band edges", "of": {"face": "(1 0 3)", "termination": "half a plane of Au, with S at 0.39 Å beneath it as cut"}, "method": {"name": "r²SCAN+rVV10 on a slab, with HSE06 for the band edges that are marked so", "program": "dft", "known_error": "In our tests on ten faces, ionisation energies were on average 0.4 eV off in HSE06 and 0.8 in r²SCAN, and up to 1.1 and 1.7 too low (MgO), and seven faces' affinities 0.3 and 0.4 eV off on average, and up to 0.9 and 1.2; the surface energy is untested."}, "notes": ["The cut leaves half of one plane on each side, and a face that ends in a whole plane can have very different values.", "The cut breaks 8.1 Ba–S (3.14 to 3.21 Å) and 1.4 Au–S (2.31 Å) bonds per nm², for the two new faces together.", "The slab is bare and stoichiometric. A learned potential (PET-OMat) chose its cut and starting positions, from which r²SCAN+rVV10 relaxed it, with its middle held. A reconstruction may have been missed.", "The values leave out spin–orbit coupling.", "The remaining notes are on the crystal's structure and ground state.", "The gap in r²SCAN+rVV10 is typically 20 to 30% too narrow, by our tests."], "caution": "Some of these results are doubtful; see the notes after them.", "values": {"surface_energy_J_per_m2": 0.57, "ionisation_energy_eV": 4.92, "electron_affinity_eV": 3.12, "ionisation_energy_hse06_eV": 5.31, "electron_affinity_hse06_eV": 2.85, "gap_at_face_eV": 1.79, "tensile_surface_stress_averaged_over_directions_N_per_m": 0.4, "outer_atoms_move_out_from_slab_middle_A": {"Au": -1.11}}, "structure": {"origin_choice": 2, "cell": {"a": 6.411, "c": 12.801}, "sites": [["Ba", "4a", 0, 0.75, 0.125], ["Au", "8d", 0, 0, 0.5], ["S", "8e", 0, 0.25, 0.1201]], "relaxed_in": "r²SCAN+rVV10", "starting_structure": "a measured one from the Crystallography Open Database", "slab": {"atoms": 100, "thickness_A": 17.8, "surface_cell": {"a": 11.99, "b": 12.82, "gamma": 74.5}}}, "ground_state": {"method": "r²SCAN+rVV10", "program": "dft", "energy_above_hull_meV_per_atom": 0, "magnetic_order": "none"}, "notes_on_the_results": {"notes": ["Relaxing forms new Au–S bonds of 2.34 Å in place of severed ones.", "It moves Au atoms by up to 2.2 Å, so the values are of a face that has rearranged, and may no longer end as it was cut.", "The surface stress isn't converged with thickness: a thinner slab gives 0.2 N/m."]}, "run_times": {"this_property": ["The learned potential PET-OMat, first guess at the structure, which DFT may not use (10 atoms): 7 s on 4 vCPUs (Intel Xeon).", "The learned potential PET-OMat, screening and relaxations of candidate slabs, 3 runs (at most 128 atoms): from 82 s (1 face) to 8.1 min (12 faces) on 16 vCPUs, summing to 11 min.", "r²SCAN+rVV10 relaxation in a fixed cell, 8 runs (cell with vacuum): from 24 s (20 atoms, 9 k-points, 6 steps) to 4.0 min (100 atoms, 4 k-points, 8 steps) on 16 vCPUs (AMD EPYC), summing to 10 min.", "r²SCAN+rVV10 single point (60 atoms, 4 k-points, cell with vacuum): 4 s on one H100 GPU.", "r²SCAN+rVV10 single point, 7 runs: from 16 s (10 atoms, 80 k-points) to 47 s (40 atoms, 4 k-points, cell with vacuum) on 4 vCPUs, summing to 3.4 min.", "r²SCAN+rVV10 single point, 12 runs: from 21 s (20 atoms, 25 k-points, cell with vacuum) to 1.7 min (40 atoms, 81 k-points, cell with vacuum) on 16 vCPUs, summing to 9.6 min.", "r²SCAN+rVV10 single point with band energies, 4 runs (cell with vacuum): from 62 s (30 atoms, 25 k-points, bands at 16 k-points) to 4.4 min (100 atoms, 4 k-points, bands at 14 k-points) on 16 vCPUs (AMD EPYC), summing to 9.2 min.", "r²SCAN+rVV10 single point with band energies (10 atoms, 32 k-points, bands at 1 k-point): 11 s on 4 vCPUs (AMD EPYC).", "HSE06 single point with band energies (10 atoms, 32 k-points, bands at 1 k-point): 17 s on 16 vCPUs (Intel Xeon).", "HSE06 single point, 2 runs (60 atoms, cell with vacuum): 58 min (2 k-points) and 4.8 h (4 k-points) on 32 vCPUs.", "HSE06 single point, 2 runs (cell with vacuum): 4.0 min (20 atoms, 9 k-points) and 18 min (40 atoms, 4 k-points) on 16 vCPUs (AMD EPYC).", "Together these used 200 vCPU-hours and 4 s of an H100.", "These runs were for 5 cuts of its faces together."]}}